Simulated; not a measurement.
{"formula": "ZrO2", "space_group": "P2_1/c", "property": "point defect", "of": {"defect": "Cd on Zr's site"}, "method": {"name": "r²SCAN supercell at one k-point, searched from several starting structures in PBEsol, relaxed in VASP, given its energies by single points in our DFT code, corrected for its size, and set against HSE06's band edges, with VASP's changes of energy in a larger supercell of 144 atoms", "program": "VASP 6.6.1 for the supercells' structures, with our DFT code for their energies, our DFT code for the band edges and the permittivity, and pydefect 0.10.1 for the correction", "known_error": "This sort of defect wasn't checked systematically, but donors' levels deeper than 0.1 eV were 0.4 eV from measured ones on average, and anion vacancies' 0.6 eV; formation energies were 0.5 eV off for Schottky and Frenkel pairs, nearly all in halides, and a like calculation of neutral oxygen vacancies was 0.8 eV off; those tests had no larger supercell. All those tests but the oxygen vacancies' had VASP's energies for the supercells, and not our DFT code's. The cells weren't relaxed again in our DFT code, which would usually change the energies only slightly."}, "notes": ["Charges from +2 to −2 were calculated, in a supercell of 72 atoms whose images lie 9.6 Å apart. There, at one mean-value k-point, away from Γ, VASP relaxed 59 defect structures with PBEsol, and then, with r²SCAN, the best at each charge that the defect held. A relaxation stops, often at its first step in the second functional, once it is predicted to gain under 4 meV more in the first or 8 meV in the second, and that gain is counted. One that runs out of steps may have up to 50 meV left. The size correction (after Kumagai and Oba) uses a static permittivity of 17 to 23 by axis.", "The remaining notes are on the crystal's structure and ground state.", "The gap in r²SCAN is typically 20 to 30% too narrow, by our tests."], "caution": "Some of these results are doubtful; see the notes after them.", "values": {"host_band_gap_eV": 5.21, "stable_charges": [0, -2], "further_charges_may_be_stable": true, "transition_levels": [{"charges": "0/-2", "above_valence_band_eV": 1.18, "below_conduction_band_eV": 4.03}], "formation_energy_with_fermi_level_at_valence_band_top_eV": {"0": 3.52, "-2": 5.88}, "formation_energy_with_fermi_level_in_mid_gap_eV": 0.68, "growth_for_these_energies": {"favours_the_defect": "most", "chemical_potentials_from_elements_at_0_K_eV": {"Cd": -1.41, "Zr": -9.03}, "in_equilibrium_with": ["O₂ gas at 1000 K and 1 bar", "solid CdO from the Materials Project"]}}, "structure": {"cell": {"a": 5.154, "b": 5.225, "c": 5.332, "beta": 99.41}, "sites": [["Zr", "4e", 0.2239, 0.0422, 0.2903], ["O", "4e", 0.0503, 0.7427, 0.5222], ["O", "4e", 0.4313, 0.1674, 0.6551]], "relaxed_in": "r²SCAN", "starting_structure": "a measured one from the Crystallography Open Database"}, "ground_state": {"method": "r²SCAN", "program": "our DFT code", "energy_above_hull_meV_per_atom": 0, "magnetic_order": "none"}, "notes_on_the_results": {"notes": ["Aligned by the mean electrostatic potential, HSE06's valence-band top lies 0.70 eV below r²SCAN's, and its conduction-band bottom 0.36 eV above r²SCAN's, whose gap is 4.15 eV with the supercell's settings. Unless it is said below, a deep level stays put while those edges move, so its depth changes by that edge's shift.", "The formation energies and levels are from single points in our DFT code with r²SCAN, at the same k-point, on the structures that VASP relaxed: the perfect cell's and the defect's at charges of +2, +1, 0, −1 and −2, and also as the trapped hole distorts it. The elements' energies are our DFT code's too, as the chemical potentials are. The structures, the spins, the orbitals that decide which states count, the changes in the larger supercell and the relaxation that follows a capture are VASP's. So are r²SCAN's own gap and band edges above.", "With r²SCAN, VASP also relaxed the states that are stable or nearly so in a larger supercell, of 144 atoms whose images lie 12.5 Å apart, and corrected them likewise. That changed their energies by +0.09 eV at +1, +0.07 eV at 0, −0.03 eV at −1, −0.01 eV at −1 with the hole trapped and +0.02 eV at −2. The results include those changes, while the structures, the relaxation that follows a capture and any other state's energy are the first cell's. Counting from the valence-band top, the first cell alone gave (+1/0) at 0.86 eV; (0/−2) at 1.21 eV. Not all of that is settled.", "The level (0/−2) takes more than one electron at once, but there the charge −1 lies 0.01 eV higher with its hole self-trapped (and its self-interaction taken out), so near that a negative U isn't shown.", "At a charge of −2, it has 7 O at 2.18 to 2.45 Å, where Zr had 7 O at 2.05 to 2.27 Å. At a charge of 0, it has 7 O at 2.17 to 2.45 Å, where Zr had 7 O at 2.05 to 2.27 Å, and one O atom has moved 1.4 Å off its site, and two O have formed a bond of 1.50 Å. At a charge of +1, with one unpaired electron and 79% of the atoms' spin on two O, it has 7 O at 2.22 to 2.50 Å, where Zr had 7 O at 2.05 to 2.27 Å, and lies 0.3 Å off the site, and one O atom has moved 1.6 Å off its site, and two O have formed a bond of 1.36 Å.", "At a charge of +2 it or the atoms near it can rearrange, but the best such structure that was found misses being stable by 0.67 eV where it comes nearest: it has 6 O at 2.14 to 2.35 Å, where Zr had 7 O at 2.05 to 2.27 Å (of which 1 O is now 2.63 Å away), and one O atom has moved 1.1 Å off its site, and two O have formed a bond of 1.39 Å.", "The following capture's numbers are only for information, and aren't settled, since one of its two states is never stable. At a charge of −1 the defect can capture an electron from the conduction-band bottom, which frees 4.03 eV. The atoms then move, by 2.2 amu^½ Å in mass-weighted distance, and give 1.01 eV to phonons, so the emission peaks at 3.02 eV. Of that relaxation, 0.28 eV is the correction for the cell's size, mostly for the ions' polarisation beyond it. The motion and its forces are only those within the cell. By the forces that set off that motion, the phonons' mean energy is 53 meV, and so the Huang–Rhys factor is 19. That makes the band 0.55 eV wide at half its height in the cold, and 0.62 eV at 300 K. The two states' parabolas cross 2.3 eV up, which is the classical barrier to capture without light. Any error in HSE06's gap passes into these energies. This capture is at the level (−1/−2), 1.17 eV above the valence-band top and 4.03 eV below the conduction-band bottom. That isn't among the levels above, since the state at a charge of −1 misses being stable by 0.01 eV where it comes nearest. In that state the hole traps itself. 57% of its orbital is on one O, with 16% on another O nearby. The first O's 2 bonds to Zr, of 1.99 to 2.02 Å, lengthen by 0.10 Å, and its bond to Cd, of 2.36 Å, lengthens by 0.09 Å. The O moves 0.22 Å out of the plane of those three. Stiff modes rule the phonons' mean energy, so the Huang–Rhys factor is a lower bound. In our tests in GaN, this method's emission peaks were 0.15 to 0.9 eV too low.", "At a charge of +1, but for the move of the valence-band top to HSE06's, holes are bound hardly more deeply than in the perfect crystal, if at all, and may lie on the host. So that charge isn't counted. Whether a charge more positive than 0 is stable isn't known, since that turns on an energy that this method can't give.", "These numbers aren't settled, and are only for information. With the Fermi level at the valence-band top, the formation energy came out at 3.35 eV at a charge of +2 and 2.68 eV at +1. Counted from the valence-band top, the runs put the level (+1/0) at 0.84 eV.", "With the Fermi level at the valence-band top, the formation energy is 4.71 eV at a charge of −1. By these runs that charge is never stable.", "O₂ is taken as no richer than at 1000 K and 1 bar, and all else is at 0 K. With the Fermi level less than 2.27 eV below the conduction-band bottom its energy is below zero, so it would form until it had pushed the Fermi level back.", "No charge more negative than −2 was calculated, so any level at which this Cd takes electrons into its own s shell is missing. This Cd has no valence electron left to give once the defect's charge is −2, so at 0 the further holes are on the host's atoms. Only the nearest neighbours are listed, so longer bonds may be left out. HSE06 often makes so wide a gap too narrow, by a few tenths of an eV or, in the widest, by over 2 eV, so levels may lie further from one edge or both than is given, and one just inside the true gap may be missed. The edges' error also passes into the formation energies of charged states, and of those with a shallow or localised carrier.", "This defect has no settled list of stable charges in HSE06 or DD-RSH-CAM, so the functionals aren't compared on those, or on whether it has donor or acceptor levels. The one level that can be compared is (0/−2): r²SCAN, HSE06 and DD-RSH-CAM put it 23%, 24% and 31% of the way up their gaps, and differ by 8% of the gap. Levels that aren't settled in HSE06 or DD-RSH-CAM are left out of this comparison, and the functionals may differ more on those. These results aren't independent: each hybrid starts from r²SCAN's structures and spins and tries no other charge, and r²SCAN takes HSE06's band edges. The programs differ too, since r²SCAN's energies are our DFT code's and a hybrid's are VASP's, which can account for part of any disagreement. In r²SCAN, the two programs put this defect's levels up to 0.06 eV apart, or 1.1% of the gap."]}, "run_times": {"this_property": ["Our DFT code, r²SCAN single point, 8 runs: from 8 s (12 atoms, 72 k-points) to 39 s (72 atoms, 1 k-point) on 4 vCPUs, summing to 3.4 min.", "Our DFT code, HSE06 single point with band energies (12 atoms, 40 k-points, bands at 5 k-points): 29 s on 16 vCPUs (AMD EPYC).", "Our DFT code, r²SCAN single point with band energies, 2 runs (12 atoms, 126 k-points): 7 s (bands at 4 k-points) and 22 s (bands at 16 k-points) on 4 vCPUs.", "Our DFT code, r²SCAN DFPT Γ-point phonons, permittivity and Born charges with their ground state (12 atoms, 72 k-points, further k-points of its own for the field's response): 28 s on 16 vCPUs (Intel Xeon).", "pydefect, finite-size charge corrections, 54 runs: 2 to 7 s each on 4 vCPUs, summing to 2.2 min.", "Its runs, timed or not, include those on the perfect crystal, and any on an element, but not those behind its hull of competing phases."]}}